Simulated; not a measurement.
{"formula": "K4(H6TeO6)(P4O12)·2H2O", "space_group": "C2/c", "property": "band gap", "method": {"name": "HSE06, without phonons or spin–orbit coupling, but for the values that name the coupling", "program": "dft", "known_error": "In our tests on crystals other than halides to which it gave 4 to 6 eV, HSE06 missed 14 measured band gaps by 0.4 eV on average, nearly always too narrow, and 28 edges of absorption by as much, either way."}, "notes": ["HSE06's band edges were sought on its k-mesh, at points where the ground state's bands lie at or near their edges, and where its own levels pointed to a narrower gap. So a place that symmetry doesn't fix is usually taken from those bands, and is only rough.", "The change that spin–orbit coupling makes to the gap is from HSE06 made self-consistent with it.", "Coordinates of k are in the reciprocal axes of the conventional cell."], "structure": {"cell": {"a": 9.714, "b": 11.409, "c": 17.082, "beta": 99.28}, "sites": [["K", "4e", 0, 0.0742, 0.25], ["K", "4e", 0, 0.7071, 0.25], ["K", "8f", 0.1706, 0.3788, 0.5689], ["H", "8f", 0.0274, 0.1576, 0.0954], ["H", "8f", 0.111, 0.3194, 0.9778], ["H", "8f", 0.1317, 0.129, 0.9265], ["H", "8f", 0.1444, 0.1188, 0.5972], ["H", "8f", 0.2205, 0.3266, 0.9226], ["P", "8f", 0.0097, 0.3548, 0.3651], ["P", "8f", 0.2042, 0.4359, 0.2636], ["Te", "4a", 0, 0, 0], ["O", "8f", 0.0354, 0.4032, 0.0626], ["O", "8f", 0.083, 0.2392, 0.3695], ["O", "8f", 0.0987, 0.1052, 0.0775], ["O", "8f", 0.1008, 0.4521, 0.3286], ["O", "8f", 0.1204, 0.0431, 0.925], ["O", "8f", 0.1235, 0.3393, 0.2045], ["O", "8f", 0.1312, 0.2904, 0.9271], ["O", "8f", 0.1306, 0.1228, 0.5383], ["O", "8f", 0.1628, 0.1198, 0.6984], ["O", "8f", 0.2074, 0.4487, 0.7238]], "relaxed_in": "r²SCAN", "starting_structure": "a measured one from the Crystallography Open Database"}, "values": {"band_gap_eV": 5.94, "gap_type": "indirect", "valence_top_at": "near k = (0.6, 0.11, 0.27)", "conduction_bottom_at": "Γ", "least_direct_gap_eV": 6.0, "least_direct_gap_at": "Γ", "band_gap_with_spin_orbit_eV": 5.95, "least_direct_gap_with_spin_orbit_eV": 6.01}, "ground_state": {"method": "r²SCAN", "program": "dft", "energy_above_hull_meV_per_atom": 28, "band_gap_eV": 4.71, "band_gap_with_spin_orbit_eV": 4.72, "magnetic_order": "none"}, "run_times": {"this_property": ["HSE06 single point with band energies, 2 runs (78 atoms, 9 k-points): 47 s (bands at 1 k-point) and 58 s (bands at 6 k-points) on 32 vCPUs (Intel Xeon).", "HSE06+SOC single point with band energies (78 atoms, 9 k-points, bands at 1 k-point): 12 min on 32 vCPUs (Intel Xeon).", "Together these used 7.4 vCPU-hours."]}}